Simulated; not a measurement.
{"formula": "C20H10BF2N3S4", "space_group": "P-1", "property": "point defect", "of": {"defect": "C vacancy", "site": ["C", "2i", 0.2586, 0.9805, 0.2328]}, "method": {"name": "HSE06 supercell at one k-point, with the atoms held where r²SCAN+rVV10 left them after a search in PBEsol, and corrected for its size", "program": "VASP 6.6.1, with our DFT code for the band gap and the permittivities, and pydefect 0.10.1 for the correction"}, "notes": ["Only the nearest neighbours are listed, so longer bonds may be left out."], "caution": "Some of these results are doubtful; see the notes after them.", "structure": {"cell": {"a": 7.409, "b": 11.928, "c": 11.904, "alpha": 64.96, "beta": 84.01, "gamma": 77.34}, "sites": [["C", "2i", 0.049, 0.4396, 0.2525], ["C", "2i", 0.0779, 0.3853, 0.1658], ["C", "2i", 0.1231, 0.293, 0.0117], ["C", "2i", 0.2055, 0.4762, 0.2662], ["C", "2i", 0.2123, 0.9823, 0.7259], ["C", "2i", 0.2243, 0.1115, 0.6675], ["C", "2i", 0.2325, 0.5267, 0.3531], ["C", "2i", 0.2409, 0.3395, 0.5668], ["C", "2i", 0.2458, 0.4682, 0.4829], ["C", "2i", 0.2586, 0.9805, 0.2328], ["C", "2i", 0.2553, 0.3805, 0.1131], ["C", "2i", 0.2627, 0.931, 0.8476], ["C", "2i", 0.2793, 0.6564, 0.4268], ["C", "2i", 0.2842, 0.0379, 0.3081], ["C", "2i", 0.2887, 0.7834, 0.4037], ["C", "2i", 0.2813, 0.328, 0.0245], ["C", "2i", 0.2809, 0.1565, 0.7462], ["C", "2i", 0.2877, 0.2857, 0.69], ["C", "2i", 0.3149, 0.9636, 0.4339], ["C", "2i", 0.3161, 0.835, 0.4837], ["H", "2i", 0.0777, 0.5492, 0.6955], ["H", "2i", 0.0991, 0.2519, 0.9507], ["H", "2i", 0.1664, 0.9295, 0.6833], ["H", "2i", 0.2341, 0.0318, 0.1343], ["H", "2i", 0.2686, 0.8353, 0.9155], ["H", "2i", 0.2817, 0.1383, 0.2683], ["H", "2i", 0.3286, 0.3388, 0.7342], ["H", "2i", 0.3384, 0.0067, 0.4935], ["H", "2i", 0.34, 0.7749, 0.5811], ["H", "2i", 0.4074, 0.3165, 0.9728], ["B", "2i", 0.2491, 0.7742, 0.205], ["N", "2i", 0.2558, 0.6471, 0.3195], ["N", "2i", 0.2621, 0.8568, 0.2806], ["N", "2i", 0.2751, 0.5518, 0.5272], ["S", "2i", 0.0567, 0.6759, 0.8946], ["S", "2i", 0.1838, 0.2305, 0.5207], ["S", "2i", 0.324, 0.0375, 0.8917], ["S", "2i", 0.3892, 0.4442, 0.1715], ["F", "2i", 0.0902, 0.8173, 0.1383], ["F", "2i", 0.403, 0.7764, 0.1278]], "relaxed_in": "r²SCAN+rVV10", "starting_structure": "a measured one from the Crystallography Open Database"}, "values": {"host_band_gap_eV": 2.39, "stable_charges": [0], "transition_levels": []}, "ground_state": {"method": "r²SCAN+rVV10", "program": "our DFT code", "energy_above_hull_meV_per_atom": 246, "magnetic_order": "none"}, "notes_on_the_results": {"notes": ["Charges from +2 to −2 were calculated, in a supercell of 160 atoms whose images lie 12.6 Å apart. There, at one mean-value k-point, away from Γ, VASP relaxed ten defect structures with PBEsol, and then, with r²SCAN+rVV10, the best at each charge that the defect held. A relaxation stops, often at its first step in the second functional, once it is predicted to gain under 4 meV more in the first or 8 meV in the second, and that gain is counted. One that runs out of steps may have up to 50 meV left. The size correction (after Kumagai and Oba) uses a static permittivity of 3.0 to 4.6 by axis. Of three sites it is on the one that is lowest at a charge of 0, by 1.89 and 2.20 eV in PBEsol. Its other charges were started only there, and on another site its levels may differ. Of the 20 sites that C has, only three were calculated.", "VASP then ran HSE06 on two of the defect's structures and on the perfect cell, with the atoms held. Those are the states that were stable in r²SCAN or might become so, and the hybrid hasn't tested any other charge. The valence-band top is the perfect cell's highest level, moved by r²SCAN's step from its k-point to the true top, and the gap of 2.4 eV is HSE06's by our DFT code.", "The defect is neutral at every Fermi level, with no level found in the gap. No positive state was found to be stable in the gap. No negative state was found to be stable in the gap (though the crossing (0/−1) lies only 0.11 eV inside the conduction band).", "Counting from the valence-band top, the study from r²SCAN+rVV10's energies, in the same gap, has no level in the gap.", "At a charge of 0, one H atom nearby moves 1.9 Å, into the empty site, and then has 1 C at 1.10 Å, while 2 other H atoms move 1.0 to 1.3 Å, and 3 atoms have between them formed 1 C–H bond of 1.10 Å and 1 C–N bond of 1.45 Å.", "At a charge of −1, HSE06 leaves a force of 0.7 eV/Å, net of any in the perfect cell, on an atom of a localised state that misses being stable by 0.11 eV, so that state might gain up to some tenths of an eV by relaxing.", "The remaining notes are on the crystal's structure and ground state.", "In our tests on crystals of molecules, so narrow a gap in r²SCAN+rVV10 was typically 25 to 40% narrower than HSE06's, which may itself be too narrow."], "on_the_method": {"known_error": "This sort of defect wasn't checked systematically, but donors' levels deeper than 0.1 eV were 0.3 eV from measured ones on average, and anion vacancies' 0.5 eV."}}, "run_times": {"this_property": ["Our DFT code, r²SCAN single point, 2 runs (80 atoms): 18 s (45 k-points) and 25 s (12 k-points) on 16 vCPUs.", "Our DFT code, r²SCAN single point with band energies, 3 runs (80 atoms): from 16 s (24 k-points, bands at 4 k-points) to 48 s (12 k-points, bands at 45 k-points) on 16 vCPUs, summing to 1.7 min.", "Our DFT code, HSE06 single point with band energies (80 atoms, 8 k-points, bands at 2 k-points): 6.6 min on 32 vCPUs (Intel Xeon).", "Our DFT code, r²SCAN DFPT Γ-point phonons, permittivity and Born charges with their ground state (80 atoms, 24 k-points, further k-points of its own for the field's response): 16 min on 16 vCPUs (Intel Xeon).", "pydefect, finite-size charge corrections, 10 runs: 2 to 3 s each on 4 vCPUs, summing to 21 s.", "Its runs, timed or not, include those on the perfect crystal, and the semilocal search for the defect's structures."]}}